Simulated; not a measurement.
{"formula": "CaPu2Br6", "space_group": "C2/m", "property": "electric field gradients and quadrupole couplings", "method": {"name": "r²SCAN+rVV10", "program": "dft", "known_error": "In our tests on 74 crystals, none a known magnet or with a U, 83 quadrupole couplings lay typically 10% from the measured ones, but small ones can be far off, and in four salts with nearly degenerate d orbitals Fe's Mössbauer splittings were mostly 1.6 to 3 times too large."}, "notes": ["The gradients are for atoms at rest. Vzz is the tensor's principal value of largest size. A coupling is the size of eQVzz/h, for the isotope's tabulated quadrupole moment Q (Stone, IAEA, INDC(NDS)-0833, 2021). A site's number counts its element's sites in the structure's order.", "Spin–orbit coupling is left out, which can move the gradients at and beside Pu. In our tests it moved some heavy elements' by next to nothing, and Bi's in Bi₂Se₃ by over half.", "The gradients are those of the magnetic state, whose order, uneven filling of the orbitals or slight distortion can give a site a gradient or an asymmetry that the structure's symmetry forbids. Where it makes a site's atoms differ, the largest is given. An NQR line leaves out the hyperfine field of that order, which would split it.", "The remaining notes are on the crystal's structure and ground state.", "A partly filled 5f shell has several states in r²SCAN, and a calculation can end in one that is up to 0.1 eV per atom above the lowest, with another gap and another ranking of the magnetic orders. In our tests, r²SCAN put plutonium's dihalides, Pu₂Cl₅ and Pu₂Br₅ 50 to 150 meV per atom below mixtures of the metal and the trihalide. That is doubtful, since a study of the phase diagram of Pu and PuCl₃ found no lower chloride (Los Alamos report LADC-5728).", "r²SCAN puts the filled 5f levels of plutonium too high and the empty ones too low, so the real gap may be much wider than r²SCAN's, as it was by 1.5 to 2 eV in our tests of three dioxides.", "With spin–orbit coupling a gap in r²SCAN+rVV10 is usually too narrow, so it needn't be nearer the real one than the gap without.", "r²SCAN+rVV10 can choose the wrong magnetic order, or give one to a crystal that really has none."], "caution": "The crystal's structure or ground state is in some doubt; see the notes after the results.", "structure": {"cell": {"a": 17.324, "b": 4.303, "c": 7.735, "beta": 89.36}, "sites": [["Ca", "2a", 0, 0, 0], ["Pu", "4i", 0.3047, 0, 0.7261], ["Br", "4i", 0.1663, 0, -0.0047], ["Br", "4i", 0.1558, 0, 0.526], ["Br", "4i", 0.4831, 0, 0.7537]], "relaxed_in": "r²SCAN+rVV10", "starting_structure": "a calculated one from the Alexandria database"}, "values": {"sites": {"Ca": {"Vzz_1e21_V_per_m2": 1.26, "asymmetry": 0.66, "isotope": "43Ca", "quadrupole_coupling_size_MHz": 1.24, "highest_NQR_line_MHz": 0.254}, "Pu": {"Vzz_1e21_V_per_m2": null}, "Br1": {"Vzz_1e21_V_per_m2": 2.83, "asymmetry": 0.55, "Vzz_axis": "at 55° to its shortest bond (to Ca)", "isotope": "79Br", "quadrupole_coupling_size_MHz": 21.1, "highest_NQR_line_MHz": 11.1}, "Br2": {"Vzz_1e21_V_per_m2": -2.93, "asymmetry": 0.48, "Vzz_axis": "at 70° to its shortest bond (to Pu)", "isotope": "79Br", "quadrupole_coupling_size_MHz": 21.9, "highest_NQR_line_MHz": 11.4}, "Br3": {"Vzz_1e21_V_per_m2": -4.44, "asymmetry": 0.31, "Vzz_axis": "at 54° to its shortest bond (to Ca)", "isotope": "79Br", "quadrupole_coupling_size_MHz": 33.1, "highest_NQR_line_MHz": 16.8}}}, "ground_state": {"method": "r²SCAN+rVV10", "program": "dft", "energy_above_hull_meV_per_atom": 12, "magnetic_order": "ferromagnetic", "kind_of_order_is_decided_in_this_method": false}, "notes_on_the_results": {"notes": ["In 10²¹ V/m², Vzz comes out as +9.09 (asymmetry 0.13) at Pu. That isn't given as a value, since the f shell may be partly filled, and this calculation can't be relied on for which of its orbitals are filled.", "By Löwdin's projections, Br1's p orbital along the axis of Vzz holds 1.76 electrons, and the two across it 1.79 each on average; Br2's p orbital along the axis of Vzz holds 1.78 electrons, and the two across it 1.74 each on average; Br3's p orbital along the axis of Vzz holds 1.84 electrons, and the two across it 1.80 each on average. These counts move charge from anions to cations, so they compare only between sites with like neighbours, and to about 0.03 electron. In our tests an imbalance of under 0.2 electron followed the gradient poorly.", "The remaining notes are on the crystal's structure and ground state.", "The crystal's relaxation moved far from the starting structure.", "The crystal's strongest bonds, judged by their lengths, formed layers before its relaxation, and now form a three-dimensional network.", "The ground state's moments on plutonium are the spins alone, without the orbital moments that spin–orbit coupling brings. The real moments on plutonium, and their order, may be quite different, or they may vanish.", "The magnetic order is undecided, since the lowest states are too close to rank with confidence.", "The gap depends on the order: in r²SCAN+rVV10 and on the same k-points, another state, with opposed spins and no net moment, has a gap that is 0.05 eV wider."]}, "run_times": {"this_property": ["r²SCAN+rVV10 single point with electric field gradients (9 atoms, 160 k-points, spin-polarised): 69 s on 16 vCPUs (Intel Xeon).", "r²SCAN+rVV10 single point (9 atoms, 160 k-points, spin-polarised): 67 s on 16 vCPUs (Intel Xeon).", "Together these used 36 vCPU-minutes."]}}